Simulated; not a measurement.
{"formula": "Sr4Pt3Ge", "space_group": "Pmm2", "property": "plasma frequency and Fermi velocity", "method": {"name": "r²SCAN", "program": "The DFT code and BoltzTraP2 26.3.1", "known_error": "In our tests on 28 metals, its plasma frequencies missed the measured ones by 13% in the median and were mostly too high, most of all in the magnets Fe and FeSn, at 1.7 and 2.6 times the measured."}, "notes": ["BoltzTraP2 interpolated the bands from 1089 irreducible k-points. The sums over the Fermi surface are at 300 K, without spin–orbit coupling. The plasma frequency is Drude's, unscreened. All electrons are taken to have one mean free path λ, which isn't calculated. Correlations that make electrons heavier are left out."], "values": {"plasma_frequency_eV": 2.81, "rms_fermi_velocity_1e5_m_per_s": 4.54, "resistivity_times_mean_free_path_1e-16_ohm_m2": 32.4, "lowest_plasma_frequency_eV": 1.36, "highest_plasma_frequency_eV": 3.94, "resistivity_times_mean_free_path_along_best_axis_1e-16_ohm_m2": 17.9, "resistivity_times_mean_free_path_along_worst_axis_1e-16_ohm_m2": 109}, "structure": {"cell": {"a": 4.464, "b": 4.487, "c": 11.067}, "sites": [["Sr", "1a", 0, 0, 0], ["Sr", "1b", 0, 0.5, 0.2959], ["Sr", "1c", 0.5, 0, 0.5064], ["Sr", "1d", 0.5, 0.5, 0.779], ["Pt", "1a", 0, 0, 0.7176], ["Pt", "1b", 0, 0.5, 0.5736], ["Pt", "1c", 0.5, 0, 0.1933], ["Ge", "1d", 0.5, 0.5, 0.0986]], "relaxed_in": "r²SCAN", "starting_structure": "a calculated one from the Alexandria database"}, "ground_state": {"method": "r²SCAN", "program": "dft", "energy_above_hull_meV_per_atom": 42, "magnetic_order": "none"}, "notes_on_the_results": {"notes": ["The plasma frequency is 3.94 eV along b, 2.51 along a and 1.36 along c, with a root mean square of 2.81. On their own k-mesh, these sums have 0.40 states per eV and atom at the Fermi level.", "The resistivity times λ is 17.9 × 10⁻¹⁶ Ω m² along b, 36.5 along a and 109 along c, with a harmonic mean of 32.4."]}, "run_times": {"this_property": ["r²SCAN single point with band energies (8 atoms, 196 k-points, bands at 72 k-points): 32 s on 4 vCPUs (AMD EPYC).", "r²SCAN single point with band energies, 6 runs (8 atoms, 196 k-points): from 12 s (bands at 177 k-points) to 31 s (bands at 1,089 k-points) on 16 vCPUs (AMD EPYC), summing to 1.8 min.", "BoltzTraP2, band interpolation and Boltzmann transport, 4 runs (8 atoms, 4 bands): from 3 s (72 irreducible k-points) to 9 s (1,089 irreducible k-points) on 4 vCPUs (AMD EPYC), summing to 21 s.", "Together these used 32 vCPU-minutes."]}}